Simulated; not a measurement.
{"formula": "MgZr6N", "space_group": "P-1", "property": "relaxed structure and formation energy", "method": {"name": "r²SCAN", "program": "dft", "known_error": "On alloys and other crystals with few anions or none in our tests, it missed measured formation enthalpies by 0.05 eV per atom and volumes by 1.5% on average. Its competing phases and elements may have used one too. Put on one zero, their energies agreed within 0.13 meV per atom in nine of ten, but about one magnetic run in fifty ended in another state."}, "notes": ["A learned potential took the relaxation's first steps, and DFT finished it. No distortion of lower symmetry was looked for, except any that an order of spins or orbitals brings, so the crystal may be unstable against one.", "The hull is built from a list of measured and predicted phases of these elements, in the same method. Most of those were relaxed by a learned potential and then loosely by DFT, which in a few left the potential's cell as it was.", "In our tests the cohesive energies of 22 transition metals missed by 0.4 eV per atom on average, and a compound carries its elements' errors in proportion.", "The states at the Fermi level are averaged over about 0.1 eV.", "A label such as Zr1 counts that element's sites, in the structure's order.", "The formation energy is relative to hcp Mg, ω-Zr (lower in r²SCAN than its usual form) and N₂ molecules.", "Our list of phases has no other structure of this formula, so none was compared."], "structure": {"cell": {"a": 5.274, "b": 5.858, "c": 5.943, "alpha": 98.65, "beta": 112.75, "gamma": 89.47}, "sites": [["Mg", "1a", 0, 0, 0], ["Zr", "2i", 0.0873, 0.602, 0.2751], ["Zr", "2i", 0.3179, 0.1789, 0.5517], ["Zr", "2i", 0.4467, 0.6988, 0.8391], ["N", "1h", 0.5, 0.5, 0.5]], "relaxed_in": "r²SCAN", "before_relaxation": {"source": "a calculated one from the Alexandria database", "space_group": "P-1", "cell": {"a": 5.299, "b": 5.846, "c": 5.939, "alpha": 98.73, "beta": 112.07, "gamma": 90.32}, "sites": [["Mg", "1a", 0, 0, 0], ["Zr", "2i", 0.0918, 0.5999, 0.2762], ["Zr", "2i", 0.3155, 0.1745, 0.5526], ["Zr", "2i", 0.4487, 0.6985, 0.842], ["N", "1h", 0.5, 0.5, 0.5]]}}, "values": {"formation_energy_eV_per_atom": -0.426, "energy_above_hull_meV_per_atom": 98, "cohesive_energy_eV_per_atom": 5.51, "band_gap_eV": 0.0, "states_at_fermi_level_per_eV_per_atom": 0.77, "unenhanced_sommerfeld_coefficient_mJ_per_K2_per_mol_of_atoms": 1.82, "density_g_per_cm3": 5.82, "volume_Å3_per_atom": 20.9, "magnetic_order": "none", "dimensions_of_bonding": 3, "is_polar": false, "nearest_neighbours_Å": {"Zr–N": 2.2, "Mg–Zr": 2.98}, "neighbours": {"Mg": "10 Zr at 2.98 to 3.61 Å", "Zr1": "1 N at 2.20 Å, 10 Zr at 2.92 to 3.53 Å and 2 Mg at 2.98 and 3.61 Å", "Zr2": "1 N at 2.23 Å, 10 Zr at 2.92 to 3.76 Å and 1 Mg at 3.07 Å", "Zr3": "1 N at 2.29 Å, 10 Zr at 3.11 to 3.69 Å and 2 Mg at 3.16 and 3.28 Å", "N": "6 Zr (2 at 2.20, 2 at 2.23 and 2 at 2.29 Å) [NZr₆ octahedron]"}, "lowest_mixture_of_other_formulas": [{"formula": "Zr4N", "space_group": "Cmce", "share_of_atoms": 0.625, "formation_energy_eV_per_atom": -0.83, "structure_is_from": "Alexandria"}, {"formula": "MgZr", "space_group": "P4/nmm", "share_of_atoms": 0.25, "formation_energy_eV_per_atom": -0.023, "structure_is_from": "OQMD"}, {"formula": "Zr", "share_of_atoms": 0.125}], "energy_above_that_mixture_meV_per_atom": 98}, "notes_on_the_results": {"notes": ["No lower state came from starting with parallel or opposed spins."]}, "run_times": {"relaxation_and_ground_state": ["The learned potential PET-MAD, first guess at the structure, which DFT may not use (8 atoms): 10 s on 4 vCPUs (Intel Xeon).", "r²SCAN single point, 2 runs (8 atoms): 15 s (216 k-points, light settings) and 23 s (64 k-points, spin-polarised) on 4 vCPUs (AMD EPYC).", "r²SCAN single point, 10 runs (8 atoms): from 10 s to 23 s (both of those: 216 k-points, spin-polarised, light settings) on 16 vCPUs (AMD EPYC), summing to 2.7 min.", "r²SCAN relaxation (8 atoms, 252 k-points, 8 steps): 21 s on 16 vCPUs (AMD EPYC).", "r²SCAN single point with band energies (8 atoms, 320 k-points, bands at 694 k-points): 19 s on 16 vCPUs (AMD EPYC).", "Together these used 57 vCPU-minutes."]}}